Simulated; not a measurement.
{"what": "The passage of one Hf atom through graphene with a divacancy whose 4 rim atoms each carry one H.", "series": ["Metals through graphene with a divacancy whose 4 rim atoms each carry one H (the metal changes)", "Hf through openings in graphene (the opening changes)"], "method": "Plane-wave PAW DFT in our DFT code, with a smooth cutoff about 510 eV, Gaussian smearing of 0.05 eV, a dipole correction and a search for lower electronic states at each minimum and top. Structures, and every value that names no other method, are from r²SCAN+rVV10 on a shifted 2×2 k-mesh, at its own lattice constant. The values of HSE06+rVV10, rev-vdW-DF2, RPBE are single points at those structures, and not their own minima or saddles. HSE06's rVV10 has our DFT code's own fitted damping. RPBE has no dispersion. Each value under energies includes the change that r²SCAN+rVV10 gave on a shifted 4×4 k-mesh. The periodic cell is neutral, with one guest, and the sheet free-standing, with no substrate, metal film or field. Energies are static, with no zero-point or thermal terms, and with collinear spin and no spin–orbit coupling.", "search": "The learned potential PET-MAD-S 1.6 proposed the structures: it dropped the atom on up to ten spots of each face (or of one, where they're alike) and put it at 16 random places in the sheet, all within 2.5 Å of the defect's middle, and relaxed 15 ways through, of which 2 had their minima relaxed in DFT. The minima and tops given here were then relaxed in r²SCAN+rVV10, with every atom free and the cell fixed, the tops by a climbing elastic band. The atom was also dropped into the widest channel in r²SCAN+rVV10 itself. The path is the lowest over all those hops, which may be joined through copies by symmetry. Hops that looked far lower than the highest weren't climbed. No path was tried on which the atom stays behind in place of one of the sheet's, so a lower route may exist.", "lab_check": "The barriers are unchecked, as we found no measured one for a metal's passage through a known opening. Against related measurements, mostly on supported sheets or bulk crystals, r²SCAN+rVV10 missed two of our marks. Taking a top under the free atom's energy plus 0.3 eV as passable, it gave 4 of 5 reported outcomes (3 of them inferred with DFT's help), but not the only one that was blocked, Au at bilayer silica. For K on graphene it gave a binding 46% (0.46 eV) stronger, and a height just over 7% lower, than those on graphite, against marks of 25% and 7%. It met our marks on 6 bond lengths in graphene's holes (1.2% off on average; 4 are EXAFS fits of N-doped carbon powders) and on adatoms' sites and magnetism (5 of 6 right, but not Co's site).", "known_errors": "The search can miss a lower path or minimum. A second one, with other random starts and twice the effort, moved 5 of 58 random cases' barriers by over 0.1 eV: one down by 0.4 eV (53%), and four up by 8 to 14%. Another learned potential led DFT to a barrier over 0.1 eV lower in 2 of 27 (by 4 to 5%), and to such a deeper minimum in 1 of 28 (by 7% of its binding). Cells about twice as large moved 10 barriers by 0.05 eV on average (1.5% of their mean, but 45% of the smallest), and their binding energies by up to 7%, though the cases that depend most on the k-mesh weren't among them. In 4 cases VASP, on the same structures, differed by up to 0.02 eV in the barrier (at most 8%) and up to 0.13 eV in the binding energy (29% of that one).", "definitions": "A minimum counts if the guest has pulled none of the sheet's atoms from its place and lies within 3.3 Å of the defect's axis, or else only where no other was found. A landing is the lowest such one that an atom dropped from that side relaxed into, which can lie within the sheet, or at which the proposed paths stopped at over 0.5 Å from the middle on that side, if the way from there has the same top. A barrier is the path's top over that landing, so it leaves out the energy to get away again afterwards. The binding energy is the free atom's and the empty sheet's, less that of the deepest minimum that counts, which needn't lie on the path. A height is over the sheet's middle plane, as that lies about the atom. The solid metal is hcp Hf.", "empty_sheet": {"cell": "C70H4", "unstrained_lattice_constant_A": 2.455, "faces_are_alike": true, "widest_straight_channel_radius_to_the_nuclei_A": 1.35, "buckling_A": 1.16, "cell_moment_muB": {"r²SCAN+rVV10": 0.0, "HSE06+rVV10": 0.0, "rev-vdW-DF2": 0.0, "RPBE": 0.0}, "work_function_of_the_upper_face_eV": 4.27, "about": "This is the lowest form that was found from starts near the plain cut. One whose atoms have hopped to other sites could be lower.", "largest_move_as_the_opening_relaxed_A": 1.48}, "free_atom_moment_muB": {"r²SCAN+rVV10": 2.0, "HSE06+rVV10": 2.0, "rev-vdW-DF2": 2.0, "RPBE": 2.0}, "outcome": "In r²SCAN+rVV10 the opening holds the atom 2.1 eV more tightly than the perfect sheet does, so getting away costs more than passing.", "energies": {"barrier_from_above_eV": {"r²SCAN+rVV10": 1.19, "HSE06+rVV10": 1.37, "rev-vdW-DF2": 1.21, "RPBE": 1.28}, "binding_energy_eV": {"r²SCAN+rVV10": 3.72, "HSE06+rVV10": 3.76, "rev-vdW-DF2": 3.63, "RPBE": 2.85}, "top_over_the_free_atom_eV": {"r²SCAN+rVV10": -2.3, "HSE06+rVV10": -2.13, "rev-vdW-DF2": -2.18, "RPBE": -1.34}, "top_over_the_deepest_minimum_eV": {"r²SCAN+rVV10": 1.42, "HSE06+rVV10": 1.63, "rev-vdW-DF2": 1.45, "RPBE": 1.51}, "deepest_minimum_over_the_solid_metal_eV": {"r²SCAN+rVV10": 2.96}, "top_over_the_solid_metal_eV": {"r²SCAN+rVV10": 4.39}, "deepest_minimum_over_an_adatom_on_the_perfect_sheet_eV": {"r²SCAN+rVV10": -2.09, "HSE06+rVV10": -2.14, "rev-vdW-DF2": -2.01, "RPBE": -1.96}, "top_over_an_adatom_on_the_perfect_sheet_eV": {"r²SCAN+rVV10": -0.66, "HSE06+rVV10": -0.51, "rev-vdW-DF2": -0.56, "RPBE": -0.46}}, "agreement": {"barrier_from_above": "The 4 functionals span 0.18 eV (15% of r²SCAN+rVV10's value), and agree on the sign.", "binding_energy": "The 4 functionals span 0.91 eV (24% of r²SCAN+rVV10's value), and agree on the sign.", "top_over_the_free_atom": "The 4 functionals span 0.96 eV (42% of r²SCAN+rVV10's value), and agree on the sign."}, "rates": {"about": "log₁₀ of the passages a second of an atom at the upper landing, by Arrhenius's law with an assumed, and not calculated, attempt frequency of 10¹³ per second. It leaves out getting away on the far side, and the atom's leaving by easier ways.", "at_100_C": {"r²SCAN+rVV10": -3.1, "HSE06+rVV10": -5.5, "rev-vdW-DF2": -3.3, "RPBE": -4.3, "spread_in_decades": 2.4}, "at_400_C": {"r²SCAN+rVV10": 4.1, "HSE06+rVV10": 2.7, "rev-vdW-DF2": 3.9, "RPBE": 3.4, "spread_in_decades": 1.3}}, "landing_from_above": {"height_A": 0.99, "nearest_neighbours_A": {"C": [2.18, 2.2, 2.27, 2.31, 2.46, 2.52], "H": [2.19]}, "guest_hirshfeld_moment_muB": 0.0, "guest_bader_charge_e": 1.88, "largest_move_of_a_sheet_atom_A": 1.88, "cell_moment_muB": {"r²SCAN+rVV10": 0.0, "HSE06+rVV10": 0.0, "rev-vdW-DF2": 0.0, "RPBE": 0.0}, "work_function_of_the_upper_face_eV": 3.69}, "deepest_minimum": {"height_A": 0.85, "nearest_neighbours_A": {"C": [2.23, 2.23, 2.23, 2.23, 2.7, 2.7]}, "guest_hirshfeld_moment_muB": 0.0, "guest_bader_charge_e": 1.85, "largest_move_of_a_sheet_atom_A": 2.58, "cell_moment_muB": {"r²SCAN+rVV10": 0.0, "HSE06+rVV10": 0.0, "rev-vdW-DF2": 0.0, "RPBE": 0.0}, "work_function_of_the_upper_face_eV": 3.73}, "top_of_the_path": {"height_A": 0.27, "nearest_neighbours_A": {"C": [2.07, 2.07, 2.24, 2.24, 2.47, 2.47], "H": [2.11, 2.11, 2.13, 2.13]}, "guest_hirshfeld_moment_muB": 0.0, "guest_bader_charge_e": 1.8, "largest_move_of_a_sheet_atom_A": 1.22, "cell_moment_muB": {"r²SCAN+rVV10": 0.0, "HSE06+rVV10": 0.0, "rev-vdW-DF2": 0.0, "RPBE": 0.0}, "work_function_of_the_upper_face_eV": 3.93, "energy_of_bending_the_sheet_alone_eV": 3.41}, "lower_minimum_with_an_atom_of_the_sheet_out_of_its_place": {"under_the_deepest_that_counts_eV": 0.88, "height_A": -1.13, "from_the_axis_A": 0.43, "nearest_neighbours_A": {"H": [1.85, 2.24], "C": [2.2, 2.24, 2.26, 2.32, 2.64, 2.67]}, "sheet_bonds_opened": ["C–H from 1.08 to 3.39 Å"]}, "path": {"about": "From above to below, in r²SCAN+rVV10, without the finer mesh. Energies count from the landing from above, and the images' include the smearing's entropy.", "steps": [{"minimum_eV": 0.0, "height_A": 0.99, "nearest_neighbours_A": {"C": [2.18, 2.2, 2.27, 2.31, 2.46, 2.52], "H": [2.19]}}, {"hop": "climbed", "top_eV": 1.2, "images_height_A": [0.99, 1.13, 0.27, -1.13, -0.99], "images_eV": [0.0, 0.57, 1.2, 0.57, 0.0], "images_cell_moment_muB": [0, 0, 0, 0, 0]}, {"minimum_eV": 0.0, "height_A": -0.99, "nearest_neighbours_A": {"C": [2.18, 2.2, 2.27, 2.31, 2.46, 2.52], "H": [2.19]}}], "crosses_this_far_from_the_axis_A": 0.2}, "structures": {"about": "Cartesian positions in Å, from r²SCAN+rVV10, of the guest and of 24 of the sheet's atoms about its way.", "cell": [[14.728, 0.0, 0.0], [-7.364, 12.755, 0.0], [0.0, 0.0, 14.0]], "empty": ["C -1.83 2.49 0.25", "C -0.61 1.87 0.58", "C -1.84 3.91 0.16", "C 0.61 -1.87 -0.58", "C 1.83 -2.49 -0.25", "C 1.92 0.40 0.58", "C 3.07 -0.34 0.25", "C 0.61 2.52 0.52", "C 1.87 1.79 0.52", "C 0.62 3.92 0.30", "C 3.05 -1.76 0.00", "C 4.30 0.36 0.16", "C 3.08 2.50 0.30", "C -3.08 -2.50 -0.30", "C -3.07 0.34 -0.25", "C -1.92 -0.40 -0.58", "C -3.05 1.76 0.00", "C -0.62 -3.92 -0.30", "C -1.87 -1.79 -0.52", "C -0.61 -2.52 -0.52", "H -1.04 0.14 -0.86", "H -0.64 0.83 0.86", "H 1.04 -0.14 0.86", "H 0.64 -0.83 -0.86"], "landing_from_above": ["Hf -0.24 -0.42 0.73", "C -1.83 2.47 0.20", "C -0.59 1.75 0.58", "C -1.83 3.87 0.20", "C 0.60 -1.88 -0.80", "C 1.85 -2.52 -0.42", "C 1.78 0.41 -0.01", "C 3.04 -0.35 -0.08", "C 0.65 2.52 0.43", "C 1.85 1.83 0.30", "C 0.63 3.92 0.38", "C 3.06 -1.77 -0.24", "C 4.27 0.34 0.08", "C 3.09 2.51 0.31", "C -3.08 -2.51 -0.18", "C -3.05 0.34 -0.22", "C -1.85 -0.38 -0.75", "C -3.03 1.75 0.00", "C -0.62 -3.94 -0.20", "C -1.86 -1.83 -0.48", "C -0.64 -2.56 -0.53", "H -1.54 -0.03 -1.74", "H -0.72 1.48 1.70", "H 1.20 0.35 -0.94", "H 0.64 -1.27 -1.70"], "deepest_minimum": ["Hf -0.01 -0.02 0.51", "C -1.84 2.50 -0.26", "C -0.55 1.85 -0.58", "C -1.84 3.88 0.01", "C 0.55 -1.85 -0.63", "C 1.84 -2.50 -0.29", "C 1.87 0.45 -0.57", "C 3.08 -0.34 -0.26", "C 0.66 2.55 -0.13", "C 1.87 1.85 -0.13", "C 0.63 3.93 0.17", "C 3.06 -1.77 -0.22", "C 4.28 0.35 0.01", "C 3.09 2.51 0.17", "C -3.09 -2.51 0.11", "C -3.09 0.34 -0.29", "C -1.88 -0.45 -0.63", "C -3.06 1.77 -0.22", "C -0.63 -3.93 0.11", "C -1.88 -1.85 -0.20", "C -0.66 -2.55 -0.20", "H -1.56 -0.32 -1.67", "H -0.48 1.52 -1.62", "H 1.56 0.35 -1.62", "H 0.50 -1.51 -1.67"], "top_of_the_path": ["Hf 0.08 0.14 0.48", "C -1.90 2.54 0.43", "C -0.74 1.96 1.01", "C -1.87 3.93 0.22", "C 0.59 -1.81 -0.50", "C 1.83 -2.47 -0.16", "C 2.07 0.34 1.01", "C 3.15 -0.38 0.43", "C 0.62 2.53 0.79", "C 1.88 1.80 0.79", "C 0.61 3.91 0.39", "C 3.06 -1.77 0.11", "C 4.34 0.34 0.22", "C 3.08 2.48 0.39", "C -3.09 -2.52 -0.45", "C -3.05 0.35 -0.16", "C -1.86 -0.39 -0.50", "C -3.06 1.77 0.11", "C -0.64 -3.94 -0.45", "C -1.88 -1.83 -0.61", "C -0.65 -2.54 -0.61", "H -1.17 0.16 -1.22", "H -0.90 1.33 1.94", "H 1.60 -0.12 1.94", "H 0.73 -0.93 -1.22"]}, "run_times": ["relaxation with r²SCAN+rVV10 in our DFT code (2 atoms): 4 s on 8 vCPUs (AMD EPYC).", "starting structures, relaxed by the learned potential PET-MAD-S 1.6 (74 atoms): 76 s on 4 vCPUs (AMD EPYC).", "r²SCAN+rVV10 relaxations in our DFT code, with searches for lower electronic states, 18 runs (74 to 75 atoms): 94 to 578 s each on 16 vCPUs (AMD EPYC).", "a search for resting places and paths, by the learned potential PET-MAD-S 1.6 (75 atoms): 1,033 s on 8 vCPUs (Intel Xeon).", "r²SCAN+rVV10 climbing elastic band in our DFT code, with a search for lower electronic states at its top, 5 runs (75 atoms): 456 to 1,315 s each on 16 vCPUs (AMD EPYC).", "single points in our DFT code, with searches for lower electronic states, by r²SCAN+rVV10, rev-vdW-DF2, RPBE, 5 runs (1 to 75 atoms): 52 to 512 s each on 16 vCPUs (AMD EPYC).", "HSE06+rVV10 single point in our DFT code, started from r²SCAN+rVV10's, with searches for lower electronic states, 5 runs (1 to 75 atoms): 15 to 54 s each on one H200.", "single points in our DFT code, with searches for lower electronic states, by r²SCAN+rVV10 (74 atoms): 202 s on 16 vCPUs (AMD EPYC).", "r²SCAN+rVV10 relaxation of the solid metal in our DFT code (2 atoms): 15 s on 8 vCPUs (AMD EPYC)."]}